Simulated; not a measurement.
{"formula": "Ba3Cu2O5", "space_group": "Immm", "property": "dielectric response", "method": {"name": "r²SCAN finite displacements for the vibrations and the Born charges, by forces and Berry phases, and HSE06 perturbation theory for the electronic permittivity, at 0 K, in its magnetic order and averaged over that order's domains", "program": "dft", "known_error": "In our tests of this method on magnetic insulators in which HSE06 gave a value, most of them with a U, the electronic permittivity was typically 5% from the measured one (12 crystals, whose mean errors reached 10%), and the static one typically 7% (15, many measured at room temperature, whose mean errors reached 21%)."}, "notes": ["Perturbation theory here doesn't take r²SCAN with spin, so the electronic permittivity is HSE06's, on the same structure.", "The indices and the reflectance, at normal incidence, hold well below the gap and above the vibrations, and the polarisability is by Clausius and Mossotti's relation. A single permittivity is a mean over directions, and the single index and the reflectance follow from the mean electronic permittivity. The principal indices are listed lowest first, and the birefringence is their spread.", "Tensors have x along a and y in the plane of a and b, and a Born tensor is that of the atom at its site's listed position, with a row for each direction of the field. An element's sites are numbered in the structure's order.", "The listed frequencies are harmonic, at Γ and transverse, with each degenerate set given once. Stability away from Γ wasn't calculated.", "The remaining notes are on the crystal's structure and ground state.", "r²SCAN can choose the wrong magnetic order, or give one to a crystal that really has none."], "caution": "Some of these results are doubtful; see the notes after them.", "structure": {"cell": {"a": 3.806, "b": 4.063, "c": 21.003}, "sites": [["Ba", "2a", 0, 0, 0], ["Ba", "4i", 0, 0, 0.1845], ["Cu", "4i", 0, 0, 0.4065], ["O", "2c", 0.5, 0.5, 0], ["O", "4i", 0, 0, 0.3147], ["O", "4j", 0.5, 0, 0.095]], "relaxed_in": "r²SCAN", "starting_structure": "a calculated one, made by putting other elements into a structure from the Materials Project or the Crystallography Open Database and relaxing it with the learned potential PET-OMat"}, "values": {"static_permittivity": 15.1, "electronic_permittivity": 4.72, "ionic_permittivity": 10.4, "refractive_index": 2.17, "principal_refractive_indices": [1.96, 2.163, 2.375], "birefringence": 0.414, "reflectance_below_the_gap": 0.137, "electronic_polarisability_Å3_per_formula_unit": 21.5, "static_permittivity_tensor": [[14.6, 0, 0], [0, 17.9, 0], [0, 0, 12.9]], "electronic_permittivity_tensor": [[3.84, 0, 0], [0, 5.64, 0], [0, 0, 4.68]], "born_charges_e": [{"site": "Ba1", "mean": 2.57, "tensor": [[3.5, 0, 0], [0, 2.39, 0], [0, 0, 1.83]]}, {"site": "Ba2", "mean": 2.89, "tensor": [[3.07, 0, 0], [0, 2.44, 0], [0, 0, 3.15]]}, {"site": "Cu", "mean": 1.66, "tensor": [[-0.03, 0, 0], [0, 3.02, 0], [0, 0, 1.98]]}, {"site": "O1", "mean": -1.94, "tensor": [[-1.71, 0, 0], [0, -1.84, 0], [0, 0, -2.26]]}, {"site": "O2", "mean": -2.51, "tensor": [[-2.01, 0, 0], [0, -2.15, 0], [0, 0, -3.37]]}, {"site": "O3", "mean": -2.35, "tensor": [[-1.92, 0, 0], [0, -3.59, 0], [0, 0, -1.54]]}], "infrared_active_frequencies_cm-1": [72, 79, 137, 138, 146, 155, 168, 195, 274, 289, 290, 359, 395, 430, 490], "permittivity_that_each_adds": [0.01, 0.03, 0.03, 2.2, 1.02, 1.52, 0.21, 0.14, 1.62, 1.03, 1.08, 0.44, 0.33, 0.62, 0.11], "other_optical_frequencies_cm-1": [69, 76, 128, 142, 159, 199, 209, 285, 299, 387, 391, 483], "highest_polar_longitudinal_frequency_cm-1": 569}, "ground_state": {"method": "r²SCAN", "program": "dft", "energy_above_hull_meV_per_atom": 26, "magnetic_order": "antiferromagnetic"}, "notes_on_the_results": {"notes": ["Of the 10.4 that the ions add to the mean permittivity, 2.20 comes from the vibration at 138 cm⁻¹ (kinetic energy 50% Cu, 32% Ba and 18% O), 1.62 from that at 274 cm⁻¹ (82% O and 17% Cu) and 1.52 from that at 155 cm⁻¹ (47% Cu, 33% Ba and 20% O). The polar vibrations' mean frequency, weighted by what each adds and taken over inverse squares, is 187 cm⁻¹.", "The lowest optical vibration's kinetic energy is 74% Ba, 15% Cu and 12% O, and the highest one's 90% O.", "Where the gap without exact exchange is narrow or closed, as it is here, HSE06's electronic permittivity can be far off.", "Whether it has a gap depends on its magnetic state, since it is a metal in at least one other that was tried.", "The structure's symmetry forbids piezoelectricity.", "For comparison, the crystal was relaxed again and calculated wholly in PBEsol, with a U of 7 eV on Cu. Its volume there is 1.9% smaller. That gives a mean electronic permittivity of 9.15 and a static one of 19.9, with the lowest vibration at 67 cm⁻¹. That relaxation, and any run in PBEsol with phonons or Berry phases, count in this record's times, but not in its values.", "The remaining notes are on the crystal's structure and ground state.", "Without a U, the gap in r²SCAN of a compound with moments on an open d shell can be several times too narrow."]}, "run_times": {"this_property": ["r²SCAN finite-difference Γ-point phonons with their ground state (20 atoms, 64 k-points, spin-polarised): 45 min on 16 vCPUs (AMD EPYC).", "r²SCAN single point with Berry-phase polarisation, 17 runs (20 atoms, 7×7×7 k-mesh, spin-polarised): 4.4 to 29 min each on 16 vCPUs, summing to 3.1 h.", "HSE06 single point (20 atoms, 32 k-points, spin-polarised): 62 s on 16 vCPUs (AMD EPYC).", "HSE06 DFPT permittivity and Born charges with their ground state (20 atoms, 32 k-points, spin-polarised): 95 min on 32 vCPUs (Intel Xeon).", "PBEsol+U single point, 4 runs (20 atoms, spin-polarised): from 10 s (24 k-points, light settings) to 14 s (32 k-points) on 4 vCPUs (AMD EPYC), summing to 49 s.", "PBEsol+U single point, 2 runs (20 atoms, spin-polarised): 23 s (160 k-points) and 36 s (135 k-points) on 16 vCPUs (AMD EPYC).", "PBEsol+U search for the lowest filling of the orbitals, 2 runs (20 atoms, 10 k-points, spin-polarised, light settings): 8 to 11 s each on 4 vCPUs (AMD EPYC).", "PBEsol+U relaxation (20 atoms, 64 k-points, spin-polarised, 6 steps): 20 s on 16 vCPUs (AMD EPYC).", "PBEsol+U single point with band energies, 3 runs (20 atoms, 135 k-points, spin-polarised): from 19 s (bands at 30 k-points) to 36 s (bands at 126 k-points) on 16 vCPUs (AMD EPYC), summing to 77 s.", "PBEsol+U DFPT Γ-point phonons, permittivity and Born charges with their ground state (20 atoms, 72 k-points, 144-point k-mesh for the field's response in a reduced basis, spin-polarised): 40 min on 16 vCPUs (AMD EPYC).", "Together these used 124 vCPU-hours."]}}